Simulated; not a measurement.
{"guest": "W", "face": "Al₃Ti(110)", "about": "W in place of Ti, from the face inwards. That bears on whether it gathers at the face of a growing film of Al3Ti, or is buried in it. The face was cut from the crystal with a = 3.83, c = 8.61 Å, with Al outermost.", "method": "Plane-wave PAW DFT in VASP 6.6.1, with its usual datasets at 450 eV. rev-vdW-DF2 made the structures, from the proposals of the learned potential PET-MAD. RPBE, BEEF-vdW and r²SCAN+rVV10 are single points on those, with all lengths scaled to each one's own lattice. The face is an ideal one, in a small cell with no other defect, and energies are electronic unless they say otherwise. The slab is Al42Ti12, 10.8 Å thick with its lowest 18 atoms held, in a cell of 0.70 nm² by 24.3 Å. Its k-mesh is 3×3 for structures and 4×4 shifted for energies, which are extrapolated from a Gaussian smearing of 0.2 eV, and have a dipole correction. The slab's runs have no spin, and each state was tested for a magnet from one start in rev-vdW-DF2. Against rev-vdW-DF2's, lengths are +1.0% in RPBE, +0.1% in BEEF-vdW, -0.4% in r²SCAN+rVV10. The guest is counted from solid W, and the atom that it replaces from solid Ti, which needn't be in equilibrium with this compound.", "search": "One Ti atom was replaced in each of 2 of its planes. At each site, PET-MAD relaxed 32 starts up to 1.5 Å off the site, and DFT the lowest one or two that stayed within 2.4 Å of it and left the other atoms on theirs. Any structure in which whole planes of the film had slid was set aside, even if lower, since these values are for the unfaulted film. The guest may be lower between the atoms, on top of the face, or where a neighbour has filled the site, none of which is sought here, and nor is any barrier.", "known_errors": ["Our check against measurements, mostly quoted ones, had only lone atoms in pure metals, with no halogen and only two on a lattice site. It added the interstitials' zero-point energies. For the deepest H's energy against the enthalpy of solution in the bulk, in 14 cases (H), rev-vdW-DF2 was off by a mean 0.11 eV (24% of their mean size), and by 21% in the changes between them, which met our mark. The first figure is 42% in RPBE, 52% in BEEF-vdW and 23% in r²SCAN+rVV10. For the face's state against the deepest, beside the enthalpy of segregation, in 15 cases (C, S, Si and H), rev-vdW-DF2 was off by a mean 0.29 eV (23% of their mean size), and by 56% in the changes between them, which missed our mark. The first figure is 25% in RPBE, 25% in BEEF-vdW and 30% in r²SCAN+rVV10. Those on a lattice site were off by 0.70 eV (50%) and 0.75 eV (79%), against measurements that we had marked beforehand as weak.", "In random samples, the differences between a case's states and tops moved by a mean 0.01 eV (1% of their mean size) and at most 0.10 eV, in 174 cases, with two more k-points each way in rev-vdW-DF2. Lone atoms' formation energies then moved by a mean 0.01 eV (1% of their mean size) and at most 0.14 eV, in 171 cases. The Bader charges' grid wasn't tested.", "Our DFT code, a second code with its own datasets, differed on the energies between states and tops by a mean 0.02 eV (1% of their mean size) and at most 0.14 eV, in 122 cases, and in r²SCAN+rVV10 by a mean 0.02 eV (1% of their mean size) and at most 0.15 eV, in 122 cases. It didn't repeat the formation energies.", "On lattice sites, a larger slab moved those differences in rev-vdW-DF2 by a mean 0.11 eV (13% of their mean size) and at most 0.53 eV, in 18 cases, and the formation energies by a mean 0.09 eV (5% of their mean size) and at most 0.59 eV, in 20 cases.", "Between the atoms, a larger slab moved those differences in rev-vdW-DF2 by a mean 0.08 eV (4% of their mean size) and at most 0.37 eV, in 9 cases, and the formation energies by a mean 0.05 eV (4% of their mean size) and at most 0.20 eV, in 9 cases.", "With three times the starts, on the same potential, 1 of 119 states and 1 of 15 tops were new or over 0.05 eV lower."], "sites": [{"site_under_the_outermost_atoms_Å": 1.3, "the_guest_lies": "in the site", "formation_energy_eV": {"rev-vdW-DF2": 0.63, "RPBE": 0.58, "BEEF-vdW": 0.57, "r²SCAN+rVV10": 0.6, "range": "0.06 eV, 10% of their mean size", "signs": "agree"}, "energy_over_that_at_4.0_Å_eV": {"rev-vdW-DF2": -0.06, "RPBE": -0.09, "BEEF-vdW": -0.07, "r²SCAN+rVV10": -0.08, "range": "0.03 eV, of values near zero", "signs": "agree"}, "in_rev-vdW-DF2": {"move_off_the_site_Å": 0.1, "height_over_the_clean_face's_outermost_atoms_Å": -1.35, "nearest_neighbours_Å": {"Al": [2.64, 2.71, 2.71, 2.82, 2.82, 2.82, 2.82, 2.87, 2.87, 2.87, 2.87]}, "bader_charge_e": -2.37, "largest_move_of_a_film_atom_Å": 0.08, "it_and_its_neighbours_Å": "W 0.00 0.00 -1.35; Al 0.00 0.00 -3.99; Al 2.39 1.27 -1.16; Al -2.39 -1.27 -1.15; Al 2.17 -1.24 -0.04; Al -2.17 1.24 -0.04; Al 0.19 2.49 -0.04; Al -0.19 -2.49 -0.04; Al -2.20 1.28 -2.67; Al -0.18 -2.54 -2.67; Al 0.18 2.54 -2.67; Al 2.20 -1.28 -2.67"}}, {"site_under_the_outermost_atoms_Å": 4.0, "the_guest_lies": "in the site", "formation_energy_eV": {"rev-vdW-DF2": 0.69, "RPBE": 0.68, "BEEF-vdW": 0.64, "r²SCAN+rVV10": 0.68, "range": "0.05 eV, 7% of their mean size", "signs": "agree"}, "in_rev-vdW-DF2": {"move_off_the_site_Å": 0.02, "height_over_the_clean_face's_outermost_atoms_Å": -4.05, "nearest_neighbours_Å": {"Al": [2.68, 2.7, 2.7, 2.85, 2.86, 2.86, 2.86, 2.86, 2.88, 2.88, 2.88, 2.88]}, "bader_charge_e": -2.37, "largest_move_of_a_film_atom_Å": 0.09, "it_and_its_neighbours_Å": "W 0.00 0.00 -4.05; Al 0.00 0.00 -6.73; Al -2.39 -1.26 -3.99; Al 2.39 1.26 -3.99; Al 0.00 0.00 -1.19; Al 0.18 2.53 -5.36; Al -2.20 1.27 -5.36; Al 2.20 -1.27 -5.36; Al -0.18 -2.53 -5.36; Al -0.19 -2.53 -2.67; Al 0.19 2.53 -2.67; Al 2.19 -1.27 -2.67; Al -2.19 1.27 -2.67"}}], "run_times": ["rev-vdW-DF2 single points on a crystal at several volumes in VASP, 3 runs (1 to 4 atoms): 403 to 546 s each on 16 vCPUs (AMD EPYC).", "RPBE single points on a crystal at several volumes in VASP, 3 runs (1 to 4 atoms): 21 to 63 s each on 16 vCPUs (AMD EPYC).", "BEEF-vdW single points on a crystal at several volumes in VASP, 3 runs (1 to 4 atoms): 228 to 553 s each on 16 vCPUs (AMD EPYC, Intel Xeon).", "r²SCAN+rVV10 single points on a crystal at several volumes in VASP, 3 runs (1 to 4 atoms): 94 to 242 s each on 16 vCPUs (AMD EPYC).", "a search with the learned potential PET-MAD, 3 runs (54 atoms): 29 to 59 s each on 16 vCPUs (AMD EPYC).", "rev-vdW-DF2 relaxation of a slab in VASP, with the learned potential PET-MAD choosing the steps, 4 runs (54 atoms): 402 to 758 s each on 16 vCPUs (AMD EPYC, Intel Xeon).", "rev-vdW-DF2 single point on a slab in VASP, with Bader's charges by critic2, 3 runs (54 atoms): 372 to 1,061 s each on 16 vCPUs (AMD EPYC, Intel Xeon).", "RPBE, BEEF-vdW and r²SCAN+rVV10 single points on a slab in VASP, 3 runs (54 atoms): 1,520 to 3,241 s each on 16 vCPUs (AMD EPYC).", "rev-vdW-DF2 test for spin in VASP, 3 runs (54 atoms): 815 to 1,148 s each on 16 vCPUs (AMD EPYC, Intel Xeon)."]}